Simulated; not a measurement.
{"series": "The ions of HfBrX, in the gas", "what_changes": "the ligand X", "about": "These values are gathered from the members' own records, and the series may have further members that aren't given here. A pair of members is compared in the methods that have both. The methods disagree on it if two put it in opposite orders, each by more than any stated margin, and it's otherwise too close to tell if one is within that margin. Signs are counted likewise. A percentage is null where the mean size is within the margin. Agreement between methods doesn't show that they're right.", "quantities": [{"quantity": "the vertical ionisation energy, in eV", "methods_and_checks": ["Single points in PySCF, in a triple-zeta basis with diffuse functions (quadruple zeta for CCSD(T)), on ωB97X-D3(BJ) structures, with a shared spin–orbit shift and, unless the value is vertical, zero-point energy. A member may never have been made. The check that follows covers only the members that are marked as within it. On 24 measured vertical ionisation energies of transition metals' compounds (d⁰ and d¹⁰ halides and oxides, metallocenes and two carbonyls), ωB97M-V is off by a mean of 0.22 eV (2.3%), which passes the limit of 5% that was set beforehand, as do its trends."], "members": [{"member": "HfCpBr (X = Cp)", "note": "The methods disagree on the spin of HfCpBr: the triplet is lower in r²SCAN-D4, by up to 0.04 eV. The relaxed HfCpBr is taken as the singlet in every method. In ωB97M-V, HfCpBr is a mixture of spins (⟨S²⟩ is 0.48, against 0.00 for a pure singlet), and no energy is corrected for that.", "ωB97M-V": 6.75, "PBE0-D3(BJ)": 6.68, "r²SCAN-D4": 6.79, "B2GP-PLYP-D3(BJ)": 6.59, "CCSD(T)": 6.69}, {"member": "HfClBr (X = Cl)", "note": "In ωB97M-V, HfClBr is a mixture of spins (⟨S²⟩ is 0.17, against 0.00 for a pure singlet), and no energy is corrected for that.", "ωB97M-V": 8.24, "PBE0-D3(BJ)": 8.04, "r²SCAN-D4": 8.12, "B2GP-PLYP-D3(BJ)": 7.97, "CCSD(T)": 8.08}, {"member": "HfBr2 (X = Br)", "note": "In ωB97M-V, HfBr2 is a mixture of spins (⟨S²⟩ is 0.19, against 0.00 for a pure singlet), and no energy is corrected for that.", "ωB97M-V": 8.16, "PBE0-D3(BJ)": 7.94, "r²SCAN-D4": 8.03, "B2GP-PLYP-D3(BJ)": 7.88, "CCSD(T)": 8.0}, {"member": "HfBr(NMe2) (X = NMe2, dimethylamido)", "ωB97M-V": 6.91, "PBE0-D3(BJ)": 6.69, "r²SCAN-D4": 6.71, "B2GP-PLYP-D3(BJ)": 6.72, "CCSD(T)": 6.93}], "agreement": {"margin": 0.05, "all methods": {"on_each_member's_sign": {"agree": 4, "disagree": 0}, "on_each_pair's_order": {"agree": 5, "disagree": 1}}, "PBE0-D3(BJ) against ωB97M-V": {"on_each_member's_sign": {"agree": 4, "disagree": 0}, "on_each_pair's_order": {"agree": 5, "disagree": 0, "too_close_to_tell": 1}, "mean_difference": -0.178, "mean_absolute_difference_as_percent_of_the_mean_size": 2.4, "mean_absolute_difference_in_changes_between_members_as_percent_of_their_mean_size": 8.2}, "r²SCAN-D4 against ωB97M-V": {"on_each_member's_sign": {"agree": 4, "disagree": 0}, "on_each_pair's_order": {"agree": 5, "disagree": 1}, "mean_difference": -0.103, "mean_absolute_difference_as_percent_of_the_mean_size": 1.6, "mean_absolute_difference_in_changes_between_members_as_percent_of_their_mean_size": 12.8}, "B2GP-PLYP-D3(BJ) against ωB97M-V": {"on_each_member's_sign": {"agree": 4, "disagree": 0}, "on_each_pair's_order": {"agree": 6, "disagree": 0}, "mean_difference": -0.225, "mean_absolute_difference_as_percent_of_the_mean_size": 3.0, "mean_absolute_difference_in_changes_between_members_as_percent_of_their_mean_size": 7.7}, "CCSD(T) against ωB97M-V": {"on_each_member's_sign": {"agree": 4, "disagree": 0}, "on_each_pair's_order": {"agree": 6, "disagree": 0}, "mean_difference": -0.09, "mean_absolute_difference_as_percent_of_the_mean_size": 1.3, "mean_absolute_difference_in_changes_between_members_as_percent_of_their_mean_size": 11.2}}}, {"quantity": "the adiabatic ionisation energy, in eV", "methods_and_checks": ["Single points in PySCF, in a triple-zeta basis with diffuse functions (quadruple zeta for CCSD(T)), on ωB97X-D3(BJ) structures, with a shared spin–orbit shift and, unless the value is vertical, zero-point energy. A member may never have been made. Each ion has the lowest form that any start reached. Other isomers weren't searched for, and may lie lower. The check that follows covers only the members that are marked as within it. On 23 measured adiabatic ionisation energies of transition metals' compounds (small oxides, carbonyls, Cp compounds and three monofluorides), ωB97M-V is off by a mean of 0.22 eV (2.9%), which passes the limit of 5% that was set beforehand, as do its trends."], "members": [{"member": "HfCpBr (X = Cp)", "note": "The methods disagree on the spin of HfCpBr: the triplet is lower in r²SCAN-D4, by up to 0.04 eV. The relaxed HfCpBr is taken as the singlet in every method. In ωB97M-V, HfCpBr is a mixture of spins (⟨S²⟩ is 0.48, against 0.00 for a pure singlet), and no energy is corrected for that.", "ωB97M-V": 6.53, "PBE0-D3(BJ)": 6.39, "r²SCAN-D4": 6.4, "B2GP-PLYP-D3(BJ)": 6.41, "CCSD(T)": 6.52}, {"member": "HfClBr (X = Cl)", "note": "In ωB97M-V, HfClBr is a mixture of spins (⟨S²⟩ is 0.17, against 0.00 for a pure singlet), and no energy is corrected for that.", "ωB97M-V": 7.62, "PBE0-D3(BJ)": 7.34, "r²SCAN-D4": 7.29, "B2GP-PLYP-D3(BJ)": 7.39, "CCSD(T)": 7.56}, {"member": "HfBr2 (X = Br)", "note": "In ωB97M-V, HfBr2 is a mixture of spins (⟨S²⟩ is 0.19, against 0.00 for a pure singlet), and no energy is corrected for that.", "ωB97M-V": 7.57, "PBE0-D3(BJ)": 7.29, "r²SCAN-D4": 7.24, "B2GP-PLYP-D3(BJ)": 7.32, "CCSD(T)": 7.5}, {"member": "HfBr(NMe2) (X = NMe2, dimethylamido)", "ωB97M-V": 6.62, "PBE0-D3(BJ)": 6.38, "r²SCAN-D4": 6.32, "B2GP-PLYP-D3(BJ)": 6.44, "CCSD(T)": 6.68}], "agreement": {"margin": 0.05, "all methods": {"on_each_member's_sign": {"agree": 4, "disagree": 0}, "on_each_pair's_order": {"agree": 4, "disagree": 1, "too_close_to_tell": 1}}, "PBE0-D3(BJ) against ωB97M-V": {"on_each_member's_sign": {"agree": 4, "disagree": 0}, "on_each_pair's_order": {"agree": 4, "disagree": 0, "too_close_to_tell": 2}, "mean_difference": -0.235, "mean_absolute_difference_as_percent_of_the_mean_size": 3.3, "mean_absolute_difference_in_changes_between_members_as_percent_of_their_mean_size": 10.9}, "r²SCAN-D4 against ωB97M-V": {"on_each_member's_sign": {"agree": 4, "disagree": 0}, "on_each_pair's_order": {"agree": 4, "disagree": 1, "too_close_to_tell": 1}, "mean_difference": -0.272, "mean_absolute_difference_as_percent_of_the_mean_size": 3.8, "mean_absolute_difference_in_changes_between_members_as_percent_of_their_mean_size": 14.9}, "B2GP-PLYP-D3(BJ) against ωB97M-V": {"on_each_member's_sign": {"agree": 4, "disagree": 0}, "on_each_pair's_order": {"agree": 4, "disagree": 0, "too_close_to_tell": 2}, "mean_difference": -0.195, "mean_absolute_difference_as_percent_of_the_mean_size": 2.8, "mean_absolute_difference_in_changes_between_members_as_percent_of_their_mean_size": 10.4}, "CCSD(T) against ωB97M-V": {"on_each_member's_sign": {"agree": 4, "disagree": 0}, "on_each_pair's_order": {"agree": 5, "disagree": 0, "too_close_to_tell": 1}, "mean_difference": -0.02, "mean_absolute_difference_as_percent_of_the_mean_size": 0.7, "mean_absolute_difference_in_changes_between_members_as_percent_of_their_mean_size": 10.4}}}, {"quantity": "the adiabatic electron affinity, in eV", "methods_and_checks": ["Single points in PySCF, in a triple-zeta basis with diffuse functions (quadruple zeta for CCSD(T)), on ωB97X-D3(BJ) structures, with a shared spin–orbit shift and, unless the value is vertical, zero-point energy. A member may never have been made. Each ion has the lowest form that any start reached. Other isomers weren't searched for, and may lie lower. The check that follows covers only the members that are marked as within it. On 36 measured adiabatic electron affinities of transition metals' compounds (mostly oxides and carbonyls, with only two halides), ωB97M-V is off by a mean of 0.20 eV (9.8%), which passes the limit of 12% that was set beforehand, as do its trends."], "members": [{"member": "HfCpBr (X = Cp)", "note": "The methods disagree on the spin of HfCpBr: the triplet is lower in r²SCAN-D4, by up to 0.04 eV. The relaxed HfCpBr is taken as the singlet in every method. In ωB97M-V, HfCpBr is a mixture of spins (⟨S²⟩ is 0.48, against 0.00 for a pure singlet), and no energy is corrected for that.", "ωB97M-V": 0.66, "PBE0-D3(BJ)": 0.67, "r²SCAN-D4": 0.72, "B2GP-PLYP-D3(BJ)": 0.76, "CCSD(T)": 0.84}, {"member": "HfClBr (X = Cl)", "note": "In ωB97M-V, HfClBr is a mixture of spins (⟨S²⟩ is 0.17, against 0.00 for a pure singlet), and no energy is corrected for that.", "ωB97M-V": 1.3, "PBE0-D3(BJ)": 1.32, "r²SCAN-D4": 1.27, "B2GP-PLYP-D3(BJ)": 1.39, "CCSD(T)": 1.4}, {"member": "HfBr2 (X = Br)", "note": "In ωB97M-V, HfBr2 is a mixture of spins (⟨S²⟩ is 0.19, against 0.00 for a pure singlet), and no energy is corrected for that.", "ωB97M-V": 1.35, "PBE0-D3(BJ)": 1.35, "r²SCAN-D4": 1.3, "B2GP-PLYP-D3(BJ)": 1.43, "CCSD(T)": 1.44}, {"member": "HfBr(NMe2) (X = NMe2, dimethylamido)", "ωB97M-V": 0.65, "PBE0-D3(BJ)": 0.67, "r²SCAN-D4": 0.66, "B2GP-PLYP-D3(BJ)": 0.65, "CCSD(T)": 0.64}], "agreement": {"margin": 0.05, "all methods": {"on_each_member's_sign": {"agree": 4, "disagree": 0}, "on_each_pair's_order": {"agree": 4, "disagree": 0, "too_close_to_tell": 2}}, "PBE0-D3(BJ) against ωB97M-V": {"on_each_member's_sign": {"agree": 4, "disagree": 0}, "on_each_pair's_order": {"agree": 4, "disagree": 0, "too_close_to_tell": 2}, "mean_difference": 0.0125, "mean_absolute_difference_as_percent_of_the_mean_size": 1.3, "mean_absolute_difference_in_changes_between_members_as_percent_of_their_mean_size": 2.6}, "r²SCAN-D4 against ωB97M-V": {"on_each_member's_sign": {"agree": 4, "disagree": 0}, "on_each_pair's_order": {"agree": 4, "disagree": 0, "too_close_to_tell": 2}, "mean_difference": -0.0025, "mean_absolute_difference_as_percent_of_the_mean_size": 3.8, "mean_absolute_difference_in_changes_between_members_as_percent_of_their_mean_size": 13.5}, "B2GP-PLYP-D3(BJ) against ωB97M-V": {"on_each_member's_sign": {"agree": 4, "disagree": 0}, "on_each_pair's_order": {"agree": 4, "disagree": 0, "too_close_to_tell": 2}, "mean_difference": 0.0675, "mean_absolute_difference_as_percent_of_the_mean_size": 6.8, "mean_absolute_difference_in_changes_between_members_as_percent_of_their_mean_size": 11.3}, "CCSD(T) against ωB97M-V": {"on_each_member's_sign": {"agree": 4, "disagree": 0}, "on_each_pair's_order": {"agree": 4, "disagree": 0, "too_close_to_tell": 2}, "mean_difference": 0.09, "mean_absolute_difference_as_percent_of_the_mean_size": 9.6, "mean_absolute_difference_in_changes_between_members_as_percent_of_their_mean_size": 21.2}}}, {"quantity": "the peak of the total cross section for ionisation by electrons, in Å²", "methods_and_checks": ["The binary-encounter-Bethe (BEB) model, on PySCF's Hartree–Fock orbitals with its threshold moved to DFT's ionisation energy, or on G₀W₀'s levels from ωB97X-D3(BJ). Both have core potentials beyond Ne. On 1 measured peak cross section of a transition metal's compound, BEB on Hartree–Fock's levels is off by 0.30 Å² (2.0%), but that is too few to judge."], "members": [{"member": "HfCpBr (X = Cp)", "note": "The methods disagree on the spin of HfCpBr: the triplet is lower in r²SCAN-D4, by up to 0.04 eV. The relaxed HfCpBr is taken as the singlet in every method. In ωB97M-V, HfCpBr is a mixture of spins (⟨S²⟩ is 0.48, against 0.00 for a pure singlet), and no energy is corrected for that.", "BEB on Hartree–Fock's levels": 19.8, "BEB on G₀W₀'s levels": 22.0}, {"member": "HfClBr (X = Cl)", "note": "In ωB97M-V, HfClBr is a mixture of spins (⟨S²⟩ is 0.17, against 0.00 for a pure singlet), and no energy is corrected for that.", "BEB on Hartree–Fock's levels": 11.9, "BEB on G₀W₀'s levels": 13.0}, {"member": "HfBr2 (X = Br)", "note": "In ωB97M-V, HfBr2 is a mixture of spins (⟨S²⟩ is 0.19, against 0.00 for a pure singlet), and no energy is corrected for that.", "BEB on Hartree–Fock's levels": 12.8, "BEB on G₀W₀'s levels": 14.0}, {"member": "HfBr(NMe2) (X = NMe2, dimethylamido)", "BEB on Hartree–Fock's levels": 16.7, "BEB on G₀W₀'s levels": 18.7}], "agreement": {"BEB on G₀W₀'s levels against BEB on Hartree–Fock's levels": {"on_each_member's_sign": {"agree": 4, "disagree": 0}, "on_each_pair's_order": {"agree": 6, "disagree": 0}, "mean_difference": 1.62, "mean_absolute_difference_as_percent_of_the_mean_size": 10.6, "mean_absolute_difference_in_changes_between_members_as_percent_of_their_mean_size": 14.9}}}, {"quantity": "the mean static electronic polarisability, in Å³", "methods_and_checks": ["ωB97M-V without its VV10 term, in PySCF, with all electrons in x2c-TZVPPall and diffuse functions. The polarisability is the electronic part alone, from the dipole in small static fields. The check that follows covers only the members that are marked as within it. On 16 measured polarisabilities (of hydrides, halides, three metallocenes and OsO4), ωB97M-V is off by a mean of 0.31 Å³ (3.6%), which passes the limit of 6% that was set beforehand, as do its trends."], "members": [{"member": "HfCpBr (X = Cp)", "note": "The methods disagree on the spin of HfCpBr: the triplet is lower in r²SCAN-D4, by up to 0.04 eV. The relaxed HfCpBr is taken as the singlet in every method. In ωB97M-V, HfCpBr is a mixture of spins (⟨S²⟩ is 0.48, against 0.00 for a pure singlet), and no energy is corrected for that.", "ωB97M-V": 18.6}, {"member": "HfClBr (X = Cl)", "note": "In ωB97M-V, HfClBr is a mixture of spins (⟨S²⟩ is 0.17, against 0.00 for a pure singlet), and no energy is corrected for that.", "ωB97M-V": 13.5}, {"member": "HfBr2 (X = Br)", "note": "In ωB97M-V, HfBr2 is a mixture of spins (⟨S²⟩ is 0.19, against 0.00 for a pure singlet), and no energy is corrected for that.", "ωB97M-V": 14.6}, {"member": "HfBr(NMe2) (X = NMe2, dimethylamido)", "ωB97M-V": 18.5}]}]}